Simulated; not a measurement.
{"formula": "Sr2Au4In3Ga", "space_group": "P-4m2", "property": "Mössbauer parameters", "of": {"nucleus": "197Au"}, "method": {"name": "r²SCAN", "program": "dft", "known_error": "Those of linear gold(I) were 11 to 38% too small, and those of square-planar gold(III) up to 1.9 mm/s off, most of all where the measured one is near zero."}, "notes": ["Spin–orbit coupling is left out, which can move the gradients at and beside Au and In. In our tests it moved some heavy elements' by next to nothing, and Bi's in Bi₂Se₃ by over half.", "The line was fitted to shifts from −1.47 to +2.45 mm/s, so one outside that range may be further off."], "caution": "Some of these results are doubtful; see the notes after them.", "structure": {"cell": {"a": 4.69, "c": 11.027}, "sites": [["Sr", "2g", 0, 0.5, 0.2507], ["Au", "1a", 0, 0, 0], ["Au", "1b", 0.5, 0.5, 0], ["Au", "2g", 0, 0.5, 0.6245], ["In", "1c", 0.5, 0.5, 0.5], ["In", "2g", 0, 0.5, 0.8706], ["Ga", "1d", 0, 0, 0.5]], "relaxed_in": "r²SCAN", "starting_structure": "a calculated one from the Alexandria database"}, "values": {"sites": {"Au1": {"isomer_shift_mm_per_s": null, "quadrupole_splitting_mm_per_s": 0.06, "Vzz_1e21_V_per_m2": 0.59, "asymmetry": 0, "Vzz_axis": "along c"}, "Au2": {"isomer_shift_mm_per_s": null, "quadrupole_splitting_mm_per_s": 0.08, "Vzz_1e21_V_per_m2": 0.79, "asymmetry": 0, "Vzz_axis": "along c"}, "Au3": {"isomer_shift_mm_per_s": null, "quadrupole_splitting_mm_per_s": 0.11, "Vzz_1e21_V_per_m2": 0.99, "asymmetry": 0.72, "Vzz_axis": "along c (towards a neighbouring In)"}}}, "ground_state": {"method": "r²SCAN", "program": "dft", "energy_above_hull_meV_per_atom": 45, "magnetic_order": "none"}, "notes_on_the_results": {"notes": ["The parameters are for atoms at rest. Velocities are for the γ ray of 77.3 keV. The splitting has the sign of eQVzz, for the ground level's tabulated quadrupole moment Q of +547 mb (Stone, IAEA, INDC(NDS)-0833, 2021). A site's number counts its element's sites in the structure's order.", "At Au1 the isomer shift comes out as +3.54 mm/s.", "At Au2 the isomer shift comes out as +3.54 mm/s.", "At Au2, a coarser mesh of k-points changes the quadrupole splitting by 0.02 mm/s.", "At Au3 the isomer shift comes out as +4.35 mm/s.", "At Au3, a coarser mesh of k-points changes the quadrupole splitting by 0.02 mm/s.", "By Löwdin's projections in the DFT code, Au1's d orbitals hold 9.67 electrons, and dxy + dx²−y² − (dxz + dyz)/2 − dz² is +0.01, with z along the axis of Vzz; Au2's d orbitals hold 9.67 electrons, and dxy + dx²−y² − (dxz + dyz)/2 − dz² is +0.01, with z along the axis of Vzz; Au3's d orbitals hold 9.61 electrons, and dxy + dx²−y² − (dxz + dyz)/2 − dz² is −0.02, with z along the axis of Vzz. These counts move charge from anions to cations, so they compare only between sites with like neighbours, and to about 0.03 electron. A positive imbalance makes Vzz more positive, but uneven p orbitals, which aren't counted, often outweigh it.", "The isomer shift is against a source in Pt, from the density at the nucleus by a straight line that is fitted to the measured shifts of 12 sites. It misses those by nearly a fifth of their range, so the shift isn't given as a value."]}, "run_times": {"this_property": ["r²SCAN single point with electric field gradients (10 atoms, 1,620 k-points): 96 s on 4 vCPUs (Intel Xeon).", "r²SCAN single point with electric field gradients on a coarser k-mesh as a check (10 atoms, 768 k-points): 58 s on 4 vCPUs (Intel Xeon).", "r²SCAN single point (10 atoms, 384 k-points): 40 s on 4 vCPUs (AMD EPYC).", "Together these used 13 vCPU-minutes."]}}